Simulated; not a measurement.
{"formula": "Ba2CeUS6", "space_group": "P2_1/c", "property": "orbital make-up of the electronic states", "method": {"name": "r²SCAN+rVV10, with Löwdin's projections of the states", "program": "our DFT code", "known_error": "In our tests on 61 crystals, our DFT code and VASP agreed within 0.05 eV on a centre and 1 point on a share nine times in ten, but another choice of orbitals often changes a share by 10 to 60% of itself, and typically moves a centre by 0.1 eV, or by 0.3 for an early metal's d and 0.7 for a metal's p."}, "notes": ["Our DFT code projects the states on free atoms' orbitals, made orthogonal by Löwdin's method, and our own script averages over energy, so counts and shares are approximate.", "A shell's centre is the mean energy of the middle 80% of its filled states, over all its element's atoms, and its marks are the means around their 10% and 90% points. Its count includes its share of the bonds, so a formally empty shell has one too.", "Energies are from the valence-band top, and states are counted down to −12 eV, or −17 for Ba 5p, Ce 5d, U 6d and S 3p. A shell may have gaps between its marks, so its centre is a mean and needn't be a level. Weight in a distant band can pull a mark far out, and the centre too.", "In reality the 5f states of U are much changed by spin–orbit coupling and by correlation, which are left out, so their figures are only a rough guide.", "The shares of the highest filled and the lowest empty state are means over any states that are degenerate with them. Those within 0.3 eV can differ, since a flatter band nearby can outweigh that state.", "The rest of the states lies in shells that aren't named, such as most elements' outer s, or in no orbital, as between the atoms. Most metals' empty p shells aren't projected on, so their neighbours' counts and shares take in part of that weight.", "The empty d shell of Ba is projected on for the shares, and not for the counts.", "The d shells of Ba, Ce and U are wide enough to take in part of the neighbours' states, so their weight in the filled states can be too high.", "These states are calculated without spin–orbit coupling, which would split Ba 5p and Ce 4f, and could mix or swap the make-up of the band edges.", "The remaining notes are on the crystal's structure and ground state.", "r²SCAN leaves the 4f electron of trivalent Ce at the Fermi level, which can make an insulator a metal. A partly filled 4f shell has several states in r²SCAN, and a calculation can end in one that is up to 0.1 eV per atom above the lowest.", "A partly filled 5f shell has several states in r²SCAN, and a calculation can end in one that is up to 0.1 eV per atom above the lowest, with another gap and another ranking of the magnetic orders.", "The ground state's moments on uranium are the spins alone, without the orbital moments that spin–orbit coupling brings. The real moments on uranium, and their order, may be quite different, or they may vanish.", "r²SCAN puts the filled 5f levels of uranium too high and the empty ones too low, so the real gap may be much wider than r²SCAN's.", "r²SCAN+rVV10 can choose the wrong magnetic order, or give one to a crystal that really has none."], "caution": "The crystal's structure or ground state is in some doubt; see the notes after the results.", "values": {"filled_shells": {"Ba 5p": {"electrons_per_atom": 6.0, "centre_eV": -13.49, "lower_mark_eV": -14.0, "upper_mark_eV": -12.3}, "Ce 5d": {"electrons_per_atom": 1.9, "centre_eV": null, "lower_mark_eV": null, "upper_mark_eV": -2.6}, "Ce 4f": {"electrons_per_atom": 1.2, "centre_eV": -0.42, "lower_mark_eV": -2.7, "upper_mark_eV": 0.0}, "U 6d": {"electrons_per_atom": 2.7, "centre_eV": null, "lower_mark_eV": null, "upper_mark_eV": -3.2}, "U 5f": {"electrons_per_atom": 2.8, "centre_eV": -2.12, "lower_mark_eV": -3.2, "upper_mark_eV": -1.2}, "S 3p": {"electrons_per_atom": 4.8, "centre_eV": -3.08, "lower_mark_eV": -4.3, "upper_mark_eV": -2.1}}, "shares_within_0.3_eV_of_the_valence_band_top_percent": {"Ce 4f": 93, "U 5f": 5, "S 3p": 1, "Ba 5d": 1}, "shares_within_0.3_eV_of_the_conduction_band_bottom_percent": {"U 5f": 66, "S 3p": 16, "Ce 4f": 6, "Ce 5d": 5, "Ba 5d": 3, "the rest": 4}, "shares_of_the_highest_filled_state_percent": {"Ce 4f": 99, "S 3p": 1}, "shares_of_the_lowest_empty_state_percent": {"U 5f": 73, "S 3p": 11, "Ce 5d": 9, "Ba 5d": 3, "the rest": 4}}, "structure": {"cell": {"a": 7.224, "b": 7.544, "c": 12.651, "beta": 124.68}, "sites": [["Ba", "4e", 0.2685, 0.0656, 0.7499], ["Ce", "2a", 0, 0, 0], ["U", "2d", 0.5, 0, 0.5], ["S", "4e", 0.1648, 0.0249, 0.2591], ["S", "4e", 0.2548, 0.6915, 0.0479], ["S", "4e", 0.3623, 0.2094, 0.0507]], "relaxed_in": "r²SCAN+rVV10", "starting_structure": "a calculated one from the Alexandria database"}, "ground_state": {"method": "r²SCAN+rVV10", "program": "our DFT code", "energy_above_hull_meV_per_atom": 0, "magnetic_order": "antiferromagnetic", "kind_of_order_is_decided_in_this_method": false}, "notes_on_the_results": {"notes": ["Part of Ce 5d lies far down, among the s bands, which pull its lower mark down to −12.8 eV, and can pull its centre too, which comes out at −4.78 eV, so neither is given as a value.", "Part of U 6d lies far down, among the s bands, which pull its lower mark down to −13.1 eV, and can pull its centre too, which comes out at −5.60 eV, so neither is given as a value.", "The highest energy at which Ba 5p holds most of the states is −13.31 eV, with no empty range between that and the next filled states.", "The remaining notes are on the crystal's structure and ground state.", "The magnetic order is undecided, since the lowest states are too close to rank with confidence."]}, "run_times": {"this_property": ["Our DFT code, r²SCAN+rVV10 single point with density of states, with its SCF unconverged, 2 runs (20 atoms, 100 k-points, 384-point k-mesh for the density of states, spin-polarised): 3.8 to 15 min each on 16 vCPUs.", "Our DFT code, r²SCAN+rVV10 single point with density of states, 2 runs (20 atoms, 100 k-points, 384-point k-mesh for the density of states, spin-polarised): 15 to 16 min each on 32 vCPUs (Intel Xeon).", "Together these used 22 vCPU-hours.", "Of these, the runs added for the analysis of the shells (methods run: r²SCAN+rVV10) used 13 vCPU-hours.", "Of these, the runs added for the analysis of the band edges (methods run: r²SCAN+rVV10) used 9.2 vCPU-hours.", "A calculation may also rest on runs that weren't added for it."]}}